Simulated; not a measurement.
{"step": "Mo(CH2CHCH2)Cp(CO)2* → MoCp(CO)2* + CH2CHCH2*", "covered_by": "(Cp)*, 3 in the cell, or 1.8 a nm²", "abbreviations": {"Cp": "cyclopentadienyl, C5H5"}, "face": "Mo(321)", "about": "Part of a network of reactions for the thermal atomic layer deposition of Mo on itself. The slab was cut from the crystal at rev-vdW-DF2's lattice (a = 3.149 Å), and is 8.2 Å thick, with its lowest 45% of atoms held. It has narrow (110) terraces, between close-packed steps. In rev-vdW-DF2's tests of this slab with Cl, CO and an adatom, a finer k-mesh than the energies' moved an energy of adsorption by up to 0.02 eV (0.9%), a wider cell (where the site was the same) by 0.010 eV (0.5%), and more held layers by 0.007 eV (0.4%), where the percentages are of those energies' mean size.", "method": "Plane-wave PAW DFT in our DFT code. rev-vdW-DF2 made the structures and vibrations, from starts that learned potentials proposed, and r²SCAN+rVV10, optB88-vdW and RPBE are single points on those structures. optB88-vdW is close kin to rev-vdW-DF2, so their agreement shows little. RPBE has no dispersion, so it binds large fragments too weakly, to the slab and to each other. A star marks what is adsorbed. Energies are electronic, with no zero-point energy unless they say so. PET-MAD ran with D3 dispersion. The slab is Mo99, with its lowest 45 atoms held, in a cell of 1.67 nm² by 25 Å, with a dipole correction. Its k-mesh is 2×2 shifted for structures and 2×2 shifted for energies, which are extrapolated from a Gaussian smearing of 0.2 eV. Each energy had a search for lower electronic states. rev-vdW-DF2's also tested for a magnet, and the other methods have spin only where it found one. In a bond or a structure the slab's atoms are marked (s) and the layer's (l), and z is from the slab's highest atom under the layer alone. Atoms count as bonded within 1.22 times the sum of their covalent radii plus 0.1 Å, and hollows of different stacking aren't told apart. Wavenumbers are with the slab held still, so by the reduced mass the stretch of a bond to one of its atoms is too low, by up to about half where that atom is much the lighter. The layer is held still too, so the stretch of a heavy atom's bond to one of its light atoms can be several times too low. The layer's copies are spectators, and whatever the equation names is added to them. Every structure has that same count, which stay whole on the slab but are arranged anew, and its energy is taken against the layer alone, as its own search arranged it, which needn't be the lowest way. What is added can squeeze the spectators into the rest of a small cell, which can cost more than on a wide face at this coverage. Only a metal atom that is added, bare or in a complex, may bond to spectators, and not if one of its ligands is their like. Any other bond to one counts as another species, and so as another step. Whether such a layer would form, or last at a process's temperature, isn't tested here. Each reactant and product is at its lowest found, in a cell of its own with the whole layer. But Mo(CH2CHCH2)Cp(CO)2* was sought by landing the free molecule, so a lower form may lie behind a barrier. A path may pass through such a form, and the values still count from the given one.", "the_layer_alone_in_rev-vdW-DF2": {"copies_by_their_bonds": {"C to 1 Mo; C to 2 Mo (×4)": 2, "C to 1 Mo (×4); C to 2 Mo": 1}}, "search": "The learned potential PET-MAD began 32 scans, tried tops in 32 further arrangements of the spectators, and refined the lowest. A further search put DFT's top on the clean face among the spectators. Another search began from a low pose of Mo(CH2CHCH2)Cp(CO)2* that DFT had relaxed. DFT tried only the lowest few paths, and a lower one may exist. Moves between sites, of the spectators too, are taken to be faster than the step.", "known_errors": ["Against 15 barriers of small molecules on Ru, Rh, Ir and NiAl, derived from measurements (three are those of functionals that match molecular beams, one of them RPBE), the mean absolute error was 0.41 eV (46% of the mean size) in rev-vdW-DF2, 0.50 (55%) in r²SCAN+rVV10, 0.35 (39%) in optB88-vdW and 0.16 (18%) in RPBE. On average rev-vdW-DF2 put the 7 from the gas 0.56 eV (77%) too low, the 5 splittings on the surface 0.29 eV (31%) too low and the 3 recombinations 0.28 eV (22%) too high. In rev-vdW-DF2, 29 differences between them of over 0.2 eV (0.87 on average) were 58% off, and 86% had the right sign. So rev-vdW-DF2 missed our pass mark (0.2 eV and 25%, with differences under 50% off and 85% right in sign). RPBE met it. Trends between faces are barely tested. No measured case had a halogen, a precursor or a large ligand, or was on Mo or a silicide.", "In all 26 whole reactions that were checked against tabulated enthalpies (of metal halides, carbonyls and RuO₄), all four methods put the way from the gaseous precursor to the film too far uphill, by a mean 1.6 to 1.9 eV a molecule (47% to 57% of the mean size). Their spread doesn't show this error, and how it's shared among the steps is unknown.", "That check is of clean faces. Among spectators only two values were checked, water's binding among O on Ru and CO's barrier to burning among O on Rh (with 0.44 of a layer, against the measured 0.5), and the mean absolute error was 0.18 eV (20% of the mean size) in rev-vdW-DF2, 0.33 (37%) in r²SCAN+rVV10, 0.18 (21%) in optB88-vdW and 0.27 (30%) in RPBE. These are too few for a pass.", "A lower arrangement may exist. A fragment that is no step's reactant has seldom had such a start.", "Of 161 random states and tops on covered faces, a search twice as long from another seed found one lower by over 0.1 eV for 29 (18%), by 1.12 eV at most, and only a higher one for 25. It found one for 1 of the 2 that had none.", "In 14 random cases with no spin in the narrower cells, VASP's r²SCAN+rVV10 gave the saddles' heights over their two ends within 0.008 eV of this program's on average (1.0% of their mean size), and 0.04 eV at worst."], "outcome": "The top is a saddle that was converged on DFT's forces, with a negative curvature along its mode. DFT relaxations from its two sides gave the structures before and after it. Those could stop at 0.05 eV/Å, so either may be a shelf and no true minimum. It's the highest point of a path of several stages, not all of which DFT followed.", "top_above_the_reactants_eV": {"covered": {"rev-vdW-DF2": 0.85, "r²SCAN+rVV10": 0.91, "optB88-vdW": 0.64, "RPBE": 0.48, "range": "0.43 eV, 60% of their mean size (0.27 eV without RPBE)"}, "clean": {"rev-vdW-DF2": 0.64, "r²SCAN+rVV10": 0.64, "optB88-vdW": 0.6, "RPBE": 0.71}}, "top_above_the_free_molecule_eV": {"covered": {"rev-vdW-DF2": -4.3, "r²SCAN+rVV10": -4.96, "optB88-vdW": -4.14, "RPBE": -0.71, "range": "4.25 eV, 120% of their mean size (0.82 eV without RPBE)", "signs": "agree"}, "clean": {"rev-vdW-DF2": -5.05, "r²SCAN+rVV10": -5.72, "optB88-vdW": -4.58, "RPBE": -1.65}}, "rise_of_the_top_from_the_clean_face_eV": {"rev-vdW-DF2": 0.74, "r²SCAN+rVV10": 0.75, "optB88-vdW": 0.44, "RPBE": 0.94, "range": "0.50 eV, 70% of their mean size (0.31 eV without RPBE)", "signs": "agree"}, "entrance": "PET-MAD pressed the molecule through the layer onto the slab and lifted it off in several ways, and DFT relaxed only the highest point of the lowest one or two, with the height of its centre held and springs that keep its bonds from stretching far, which can raise it. A point whose layer then moved by over 0.8 Å is passed over, so the easiest way in may be lower. It lay 4.6 Å from the slab, and at -0.32 eV against the free molecule in rev-vdW-DF2. So no clear barrier over the gas was seen, but the potential may hide one further in. The layer moved by up to 0.6 Å in that relaxation, so a point further in may lie higher.", "rates": {"about": "By transition-state theory, at kT/h over the highest in free energy of the top and the two sides, with no tunnelling, diffusion or count of equivalent paths. Where two fragments meet, a constant is per site, and is to be multiplied by both coverages. The adsorbate's atoms vibrate harmonically on a rigid slab, with imaginary modes and those under 50 cm⁻¹ raised to that, which understates the entropy of what is loosely bound. They leave out the layer's own vibrations and the entropy of its arrangements. The products apart have no energy here, so no rise to them is counted.", "°C": [200, 300, 400], "forward": {"rev-vdW-DF2_zero_point_change_to_the_top_eV": 0.01, "rev-vdW-DF2_prefactor_over_the_top_at_300_°C_per_s": "7.7e+13", "log10_rate_constant_per_s": {"rev-vdW-DF2": [4.7, 6.4, 7.6], "r²SCAN+rVV10": [4.0, 5.8, 7.1], "optB88-vdW": [6.9, 8.2, 9.1], "RPBE": [8.6, 9.6, 10.3], "range": [4.6, 3.8, 3.2], "range_without_RPBE": [2.9, 2.4, 2.0]}}, "from_the_gas": {"about": "Of an ideal gas that is trapped at every collision, and then either leaves or takes this step, on 15 sites a nm². It assumes a free way to where the path begins, which may be a ready hole in the layer, so the real chance may be orders of magnitude lower.", "collisions_per_site_and_s_at_10_Pa": [5000.0, 4600.0, 4200.0], "log10_chance_per_collision_if_the_way_in_is_free": {"rev-vdW-DF2": [0.0, 0.0, 0.0], "r²SCAN+rVV10": [0.0, 0.0, 0.0], "optB88-vdW": [0.0, 0.0, 0.0], "RPBE": [0.0, -0.2, -0.8], "range": [0.0, 0.2, 0.8], "range_without_RPBE": [0.0, 0.0, 0.0]}}}, "in_rev-vdW-DF2": {"apart": {"Mo(CH2CHCH2)Cp(CO)2*": "Mo to 6 Mo; C to 3 Mo (×3); H to 1 Mo (×3); C to 1 Mo (×6); C to 2 Mo; O to 1 Mo (×2)"}, "along_the_path": {"before": {"eV_against_the_top_on_the_structures_mesh": -0.59, "parting_Mo1–C7_Å": 2.27, "bonded": "Mo to 6 Mo; C to 3 Mo (×3); H to 1 Mo (×3); C to 1 Mo (×6); C to 2 Mo; O to 1 Mo (×2)"}, "top": {"eV_against_the_top_on_the_structures_mesh": 0.0, "parting_Mo1–C7_Å": 3.64, "bonded": "Mo to 6 Mo; C to 3 Mo (×3); H to 1 Mo (×2); C to 1 Mo (×5); O to 1 Mo (×2)"}, "after": {"eV_against_the_top_on_the_structures_mesh": -0.09, "parting_Mo1–C7_Å": 4.28, "bonded": "Mo to 6 Mo; C to 3 Mo (×3); H to 1 Mo (×2); C to 1 Mo (×5); O to 1 Mo (×2)"}}, "at_the_top": {"bonds_to_the_slab_Å": {"Mo1–Mo(s)": [2.54, 2.58, 2.91, 2.98, 3.0, 3.43], "C2–Mo(s)": [2.38, 2.55, 2.57], "H3–Mo(s)": [2.04], "H4–Mo(s)": [2.1], "C10–Mo(s)": [2.43], "C12–Mo(s)": [2.39], "C14–Mo(s)": [2.29], "C16–Mo(s)": [2.27], "C18–Mo(s)": [2.34], "C20–Mo(s)": [2.12, 2.24, 2.28], "O21–Mo(s)": [2.16], "C22–Mo(s)": [2.21, 2.31, 2.35], "O23–Mo(s)": [2.15]}, "own_bonds_Å": {"C2–H3": 1.15, "C2–C5": 1.49, "C5–C7": 1.35, "C10–C12": 1.42, "C12–C14": 1.43, "Mo1–C16": 2.4, "C14–C16": 1.46, "Mo1–H17": 2.15, "C10–C18": 1.43, "C16–C18": 1.45, "Mo1–C20": 2.12, "C20–O21": 1.32, "Mo1–C22": 2.07, "C22–O23": 1.33}, "bader_charge_e": -3.07, "bader_charges_e": {"Mo1": 0.71, "C2": -0.36, "C5": -0.07, "C7": -0.09, "C10": -0.14, "C12": -0.11, "C14": -0.2, "C16": -0.27, "C18": -0.2, "C20": -0.14, "O21": -1.1, "C22": -0.19, "O23": -1.1}, "work_function_eV": {"the_layer_alone": 3.62, "with_it": 3.57}, "wavenumbers_cm-1": "107i 87 115 128 132 146 163 168 179 190 193 200 237 253 274 277 297 313 332 343 377 384 413 433 473 489 550 576 616 731 740 748 753 790 796 838 844 892 897 927 949 981 994 1023 1045 1062 1068 1105 1138 1147 1197 1264 1276 1327 1370 1375 1385 1421 1582 2372 2592 2635 2990 3038 3041 3088 3105 3124 3131", "to_the_nearest_spectators_Å": ["H9–H(l) 1.85", "H19–H(l) 1.97", "O23–H(l) 2.55"], "structure_Å": "Mo1 0.00 0.00 0.57; C2 -3.47 -2.37 0.69; H3 -4.57 -2.03 0.75; H4 -3.69 -3.37 1.18; C5 -2.71 -1.53 1.65; H6 -2.64 -0.48 1.35; C7 -2.17 -1.82 2.85; H8 -1.70 -1.04 3.45; H9 -2.23 -2.81 3.31; C10 3.47 -2.32 2.12; H11 4.54 -2.52 2.14; C12 2.45 -3.30 2.16; H13 2.61 -4.38 2.22; C14 1.18 -2.65 2.15; H15 0.22 -3.11 2.41; C16 1.41 -1.21 2.09; H17 0.73 -0.43 2.55; C18 2.85 -1.03 2.05; H19 3.31 -0.04 2.12; C20 1.66 1.28 0.23; O21 2.40 2.05 1.00; C22 -1.52 1.38 0.78; O23 -2.33 2.13 1.53; Mo(s) 1.95 0.22 -1.59; Mo(s) -0.41 -1.19 -1.68; Mo(s) -0.14 2.02 -0.96; Mo(s) -2.46 0.52 -1.02; Mo(s) -0.21 -3.34 -0.20; Mo(s) 2.09 -2.11 0.13; Mo(s) -2.81 -2.51 -1.59; Mo(s) -4.85 -0.96 -0.97; Mo(s) -2.63 -4.64 -0.11; Mo(s) 2.27 3.13 -0.87; Mo(s) -2.17 3.44 -0.16; H(l) -1.99 -4.54 2.70; H(l) 5.21 -0.39 2.54; H(l) -0.16 3.06 2.47"}}, "notes": ["On the clean face, the reactants are still whole on both sides of the saddle, so it only changes how they're bound."], "doubts": ["Some of these results are doubtful; see the notes after them."], "notes_on_the_results": {"doubts": ["Mo(CH2CHCH2)Cp(CO)2* has a ring that lies on the surface, and holds its Mo by only one carbon, so it's well on the way to splitting.", "On PET-MAD 8 of 56 starts of Mo(CH2CHCH2)Cp(CO)2* broke up, so it may split where it reaches the slab, as most of those starts put it in a ready hole in the layer. Its state is only the lowest that stayed whole.", "Mo(CH2CHCH2)Cp(CO)2* on the clean face has a ring that lies on the slab, and holds its Mo by only one carbon, so it's well on the way to splitting.", "In rev-vdW-DF2 1 of 5 starts of Mo(CH2CHCH2)Cp(CO)2* on the clean face didn't stay as they were. The lowest of those became MoCp(CO)2* + CH2CHCH2*, 0.60 eV above the given state, which may be short-lived."]}, "run_times": ["a search for a fragment's layers with the learned potential PET-MAD (189 atoms): 6,942 s on 16 vCPUs (AMD EPYC).", "anneals by molecular dynamics, and relaxations with a learned potential, and not DFT (129 atoms): 123 s on one shared H100.", "relaxations with a learned potential, and not DFT (129 atoms): 3 s on one shared H100.", "rev-vdW-DF2 relaxation of a slab in our DFT code, 4 runs (129 atoms): 356 to 793 s each on 16 vCPUs (AMD EPYC).", "rev-vdW-DF2 single point on a slab in our DFT code, with a search for lower electronic states, 4 runs (129 to 152 atoms): 120 to 1,482 s each on 16 vCPUs (AMD EPYC, Intel Xeon).", "a search for a fragment's poses with the learned potential PET-MAD (122 atoms): 4,320 s on 16 vCPUs (Intel Xeon).", "a search for a step's saddles with the learned potential PET-MAD, 4 runs (122 to 152 atoms): 2,407 to 6,997 s each on 16 vCPUs (Intel Xeon).", "a search for a fragment's poses among spectators with the learned potential PET-MAD (152 atoms): 1,880 s on 16 vCPUs (Intel Xeon).", "rev-vdW-DF2 search for a saddle and its ends in our DFT code, with the learned potential PET-MAD choosing the steps, 2 runs (152 atoms): 1,335 to 2,503 s each on 16 vCPUs (AMD EPYC, Intel Xeon).", "r²SCAN+rVV10 single point on a slab in our DFT code, with a search for lower electronic states, 2 runs (129 to 152 atoms): 578 to 595 s each on 16 vCPUs (AMD EPYC, Intel Xeon).", "optB88-vdW single point on a slab in our DFT code, with a search for lower electronic states, 2 runs (129 to 152 atoms): 64 to 89 s each on 16 vCPUs (AMD EPYC).", "RPBE single point on a slab in our DFT code, with a search for lower electronic states, 2 runs (129 to 152 atoms): 90 to 149 s each on 16 vCPUs (Intel Xeon).", "rev-vdW-DF2 force constants of an adsorbate by finite differences in our DFT code, 4 runs (152 atoms): 1,252 to 2,039 s each on 16 vCPUs (AMD EPYC, Intel Xeon)."]}